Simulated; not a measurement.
{"title": "Si₂Cl₆(g) → Si₂Cl₅* + Cl*, at two bonded surface atoms (bare Si and bare Si) on otherwise H-covered Si(110)", "sort": "dissociative adsorption", "process": "epitaxy on Si from the vapour, or its doping, pretreatment or contamination", "equation": "Si₂Cl₆(g) → Si₂Cl₅* + Cl*", "surface": "H-covered Si(110): unreconstructed. Each dangling bond bears H, except at the reacting site. The site is two bonded surface atoms (Si and Si), which are bare. What it costs to uncover a site isn't counted. In the equation, * marks a group on the surface.", "molecules": ["hexachlorodisilane"], "series": [{"series": "dissociative adsorption, as the reaction changes (crystal: Si; face: (110); cover of the other sites: H; at two bonded surface atoms (bare Si and bare Si))", "what_changes": "the reaction", "here": "Si₂Cl₆(g) → Si₂Cl₅* + Cl*"}, {"series": "dissociative adsorption, as the face changes (reaction: Si₂Cl₆(g) → Si₂Cl₅* + Cl*; crystal: Si; cover of the other sites: H)", "what_changes": "the face", "here": "(110), at two bonded surface atoms (bare Si and bare Si)"}, {"series": "dissociative adsorption, as the crystal changes (reaction: Si₂Cl₆(g) → Si₂Cl₅* + Cl*; face: (110); cover of the other sites: H; site: two bonded surface atoms)", "what_changes": "the crystal", "here": "Si, at two bonded surface atoms (bare Si and bare Si)"}], "method": {"slab": "The slab has 5 atomic layers, and was built at the bulk's r²SCAN+rVV10 lattice constants. Its lowest layer is held, as is the underside's ending of H. The top's reconstruction and cover were chosen, and weren't tested against others. For this record DFT relaxed all but the 24 held atoms of the slab's 82 (Si₆₀H₂₂), in a periodic cell of 11.53 by 10.87 Å at 90° (1.25 nm²) that is 30 Å high. Any DFT that went into making the slab beforehand, as for its lattice constants, was done in our DFT code, another plane-wave PAW code.", "dft": "Plane-wave PAW DFT in VASP 6.6.1, with a cutoff of 500 eV, a 2×2 mesh of k-points shifted from Γ by 0.5 and 0.5 of a step, Gaussian smearing of 0.02 eV and a dipole correction. Each gas is one molecule in a box, at the same cutoff. The PAW datasets are VASP's Cl_h, H_GW and Si, whose projectors are applied in real space on slabs. Structures were converged on r²SCAN+rVV10's own forces, to 0.03 eV/Å unless a doubt says otherwise, by our optimiser, in which a learned potential only chooses the next point. Each energy is then a single point from a fresh start, with its total moment held at a whole number. Where a closed shell on a slab had orbitals that polarise easily, or a narrow gap, a start with opposed moments was tried too, and a triplet if that won, if the gap was narrow or, in r²SCAN+rVV10, if one atom had filled and empty levels close together. A molecule with a small gap was tried at other total moments. Other methods began from r²SCAN+rVV10's moments, and on a slab kept an open shell's total. The lowest state is given, and that search can miss a lower one. The values in HSE06-D3(BJ), rev-vdW-DF2 and RPBE are such single points on r²SCAN+rVV10's structures, and not those methods' own minima or saddles. RPBE has no dispersion term, so can put a state that dispersion binds, as it does a large adsorbed molecule, far too high. Short launches in RPBE start each run, seed its spins, and print the charges of r²SCAN+rVV10's orbitals, which they then hold still. Their energies and forces, of which VASP can warn, aren't used.", "search": "Paths were searched with the potential PET-MAD (PET-MAD-S 1.6, learned from r²SCAN without spin), with D3(BJ) added. From 2 choices of reacting atoms it relaxed 112 poses with the bonds half made, tried to climb from 19 of them to saddles, and drove the bonds from 10 other starts, and found 7 paths, repeats included. One of the lowest paths was then tried in DFT. Each saddle has a negative curvature in DFT, and was followed down on both sides. A lower path, or another reaction altogether, may exist. Any barrier between the gas and the path's start wasn't searched for in DFT.", "clusters": "A value “on a cluster” is the slab's in HSE06-D3(BJ), plus the named method's less HSE06-D3(BJ)'s on H12Cl6Si8, which is cut from each structure around the reacting atoms, with H on its 10 cut bonds. A gas is its own cluster. Those runs are PySCF's, all-electron and scalar-relativistic (X2C), with density fitting and no counterpoise correction. The functionals are in x2c-TZVPPall with added diffuse functions, and the VV10 and rVV10 terms are evaluated on densities that were converged without them. Whatever the cluster leaves out, such as most of a molecule's binding by dispersion, stays the hybrid's. As a test of the cut, the change from r²SCAN+rVV10 to HSE06-D3(BJ) in the barrier differs by 0.01 eV between cluster and slab, or 3% of that value. In six other cases, ωB97M-V's values on a cluster lay a mean 0.07 eV (6%) from its values on the whole slab in our DFT code, mostly binding more, and 0.19 eV (25%) for one adsorption.", "zero_point_terms": "They are harmonic, from the vibrations of 16 atoms at and around the reacting bonds, with all the others held. Each is for r²SCAN+rVV10's own states, and needn't suit a method whose value is between others. DFT's are from central differences of 0.03 Å, which soften the turning of an X–H, so that a free H₂'s or HF's reads up to about 200i cm⁻¹. "}, "known_errors": ["This sort of step missed our check against measurements. Against 3 measured activation energies of hydrides' and HCl's sticking on Si(001) and Ge(001), with zero-point terms added and the lowest of our mechanisms for each, r²SCAN+rVV10 was off by 0.33 eV on average (98% of their mean size), and too low in each. On the same structures the error was 0.26 eV (77%) in HSE06-D3(BJ), 0.21 eV (62%) in rev-vdW-DF2, 0.19 eV (57%) in RPBE. An apparent activation energy of sticking is only a rough measure of the saddle's energy from the gas. These checks, and any counts of repeated searches, are from calculations in our DFT code, another code. On our DFT code's structures for 81 cases, VASP's barriers and energies differed from that code's by a mean 0.016 eV in r²SCAN+rVV10 (1.4% of their mean size), by 0.009 eV or less in HSE06-D3(BJ) and RPBE (under 1%), and by 0.031 eV in rev-vdW-DF2 (3%). In the 38 quickest of 64 cases that were repeated whole, r²SCAN+rVV10's values differed by a median 0.013 eV (1%). But three of those searches ended with another path or site, and had values up to fourfold, or 1.5 eV, apart.", "In 94 random steps of this kind, a second search with two to four times the tries found a path more than 0.1 eV lower, or one with no barrier, in 6, where barriers averaged 1.0 eV. Six slower ones hadn't ended, and neither search can find a mechanism that wasn't among its routes.", "In our DFT code, a finer k-mesh moved barriers and reaction energies by under 0.01 eV on average (under 1%), and by 0.17 eV at most.", "Energies are electronic ones, extrapolated to no smearing, with no zero-point, thermal or entropy terms and no spin–orbit coupling. They hold for this slab and coverage, and the slab's size wasn't varied for this case."], "reacting_bonds": {"site_and_mechanism": "Si₂Cl₅ goes to a surface Si atom and Cl to the other", "bonds_to_form": ["Si84–Si2", "Cl85–Si5"], "bonds_to_break": ["Si84–Cl85"]}, "outcome": "One saddle was found on the path.", "values": [{"quantity": "barrier", "definition": "The energy of the saddle less that of the path's start.", "eV": {"r²SCAN+rVV10": 0.28, "HSE06-D3(BJ)": 0.27, "rev-vdW-DF2": 0.25, "RPBE": 0.55, "ωB97M-V on a cluster": 0.32}, "agreement": "The slab's 3 methods with dispersion span 0.03 eV, or 11% of r²SCAN+rVV10's value.", "zero_point_term_to_add_eV": {"r²SCAN+rVV10": 0.01}}, {"quantity": "saddle's energy from the gas", "definition": "The energy of the saddle less that of the reactants apart. It's negative where the saddle lies below the gas's level.", "eV": {"r²SCAN+rVV10": -0.14, "HSE06-D3(BJ)": -0.33, "rev-vdW-DF2": -0.21, "RPBE": 0.81, "ωB97M-V on a cluster": -0.23}, "agreement": "The slab's 3 methods with dispersion agree on the sign, and span 0.19 eV, or 136% of r²SCAN+rVV10's value. RPBE, without dispersion, has the opposite sign to r²SCAN+rVV10.", "zero_point_term_to_add_eV": {"r²SCAN+rVV10": 0.01}}, {"quantity": "reverse barrier", "definition": "The energy of the saddle less that of the path's end.", "eV": {"r²SCAN+rVV10": 2.12, "HSE06-D3(BJ)": 2.16, "rev-vdW-DF2": 1.95, "RPBE": 1.63, "ωB97M-V on a cluster": 2.14}, "agreement": "The slab's 3 methods with dispersion span 0.21 eV, or 10% of r²SCAN+rVV10's value.", "zero_point_term_to_add_eV": {"r²SCAN+rVV10": -0.03}}, {"quantity": "largest rise", "definition": "Each method's own largest rise from one state to a later one, between the reactants and the products, among the states that it calculated. In r²SCAN+rVV10 it's from the path's start to the saddle.", "eV": {"r²SCAN+rVV10": 0.28, "HSE06-D3(BJ)": 0.27, "rev-vdW-DF2": 0.25, "RPBE": 0.81, "ωB97M-V on a cluster": 0.32}, "agreement": "The slab's 3 methods with dispersion span 0.03 eV, or 11% of r²SCAN+rVV10's value.", "zero_point_term_to_add_eV": {"r²SCAN+rVV10": 0.01}}, {"quantity": "adsorption energy", "definition": "The energy of the path's start less that of the reactants apart. It's negative where the gas binds, before it reacts. Only places near the reacting sites were searched.", "eV": {"r²SCAN+rVV10": -0.43, "HSE06-D3(BJ)": -0.6, "rev-vdW-DF2": -0.45, "RPBE": 0.25, "ωB97M-V on a cluster": -0.55}, "agreement": "The slab's 3 methods with dispersion agree on the sign, and span 0.17 eV, or 40% of r²SCAN+rVV10's value. RPBE, without dispersion, has the opposite sign to r²SCAN+rVV10.", "zero_point_term_to_add_eV": {"r²SCAN+rVV10": 0.01}}, {"quantity": "reaction energy", "definition": "The energy of the path's end less that of the reactants apart. It's negative where the step releases energy. The product is the minimum in which this path ends, and may not be the lowest.", "eV": {"r²SCAN+rVV10": -2.26, "HSE06-D3(BJ)": -2.49, "rev-vdW-DF2": -2.16, "RPBE": -0.82, "ωB97M-V on a cluster": -2.37}, "agreement": "The slab's 3 methods with dispersion agree on the sign, and span 0.33 eV, or 15% of r²SCAN+rVV10's value. RPBE, without dispersion, has the same sign as r²SCAN+rVV10.", "zero_point_term_to_add_eV": {"r²SCAN+rVV10": 0.04}}, {"quantity": "reaction energy to the lowest product found", "definition": "The same equation's energy, to the lowest product of a separate search over sites and conformers, which a learned potential proposed and DFT relaxed. No path to that product was calculated. This case's series take this value. Its route or site, before it relaxed: Si₂Cl₅ goes to a surface Si atom and Cl to the other. In it Si2 is bonded to Si4, Si5, Si14 and Si84; Si5 is bonded to Cl85, Si3, Si2 and Si17; Si84 is bonded to Cl87, Cl86, Si83 and Si2; Cl85 is bonded to Si5.", "eV": {"r²SCAN+rVV10": -2.41, "HSE06-D3(BJ)": -2.66, "rev-vdW-DF2": -2.32, "RPBE": -0.89}, "agreement": "The slab's 3 methods with dispersion agree on the sign, and span 0.34 eV, or 14% of r²SCAN+rVV10's value. RPBE, without dispersion, has the same sign as r²SCAN+rVV10."}], "rate_constants": {"about": "log₁₀ of rates in s⁻¹ over one saddle at one site, by harmonic transition-state theory. Each takes its method's energies, and r²SCAN+rVV10's quantum vibrations of the atoms that the zero-point terms cover, with those under 50 cm⁻¹ raised to that. The spread is that of the methods with dispersion. It isn't the whole error, since tunnelling, other paths, anharmonic motion and the other atoms' entropy are left out. None is given where a barrier is too low for the theory, or from a molecule that the method binds by under 3kT. They haven't been checked against measurements, and aren't rates of growth or etching.", "tables": [{"of": "From the gas over the saddle. It's for a free site and an ideal gas at 1 Torr, and holds while adsorbed molecules mostly desorb again. None is given where they would mostly fill the site.", "rates": [{"celsius": 400, "log10_per_second": {"r²SCAN+rVV10": 0.5, "HSE06-D3(BJ)": 1.9, "rev-vdW-DF2": 1.0, "RPBE": -6.6, "ωB97M-V on a cluster": 1.1}, "spread_in_decades": 1.4}, {"celsius": 600, "log10_per_second": {"r²SCAN+rVV10": 0.5, "HSE06-D3(BJ)": 1.6, "rev-vdW-DF2": 0.8, "RPBE": -5.0, "ωB97M-V on a cluster": 1.0}, "spread_in_decades": 1.1}, {"celsius": 800, "log10_per_second": {"r²SCAN+rVV10": 0.5, "HSE06-D3(BJ)": 1.4, "rev-vdW-DF2": 0.8, "RPBE": -4.0, "ωB97M-V on a cluster": 0.9}, "spread_in_decades": 0.9}, {"celsius": 1000, "log10_per_second": {"r²SCAN+rVV10": 0.5, "HSE06-D3(BJ)": 1.3, "rev-vdW-DF2": 0.8, "RPBE": -3.2, "ωB97M-V on a cluster": 0.9}, "spread_in_decades": 0.8}]}, {"of": "From the path's start over the saddle. The molecule can desorb instead, so this doesn't rank gases by how readily they react.", "rates": [{"celsius": 400, "log10_per_second": {"r²SCAN+rVV10": 9.7, "HSE06-D3(BJ)": 9.8, "rev-vdW-DF2": 10.0, "RPBE": null, "ωB97M-V on a cluster": 9.4}, "spread_in_decades": 0.6}, {"celsius": 600, "log10_per_second": {"r²SCAN+rVV10": 10.2, "HSE06-D3(BJ)": 10.3, "rev-vdW-DF2": 10.4, "RPBE": null, "ωB97M-V on a cluster": 10.0}, "spread_in_decades": 0.4}, {"celsius": 800, "log10_per_second": {"r²SCAN+rVV10": 10.5, "HSE06-D3(BJ)": 10.6, "rev-vdW-DF2": 10.7, "RPBE": null, "ωB97M-V on a cluster": 10.3}, "spread_in_decades": 0.4}, {"celsius": 1000, "log10_per_second": {"r²SCAN+rVV10": 10.7, "HSE06-D3(BJ)": 10.8, "rev-vdW-DF2": 10.9, "RPBE": null, "ωB97M-V on a cluster": 10.6}, "spread_in_decades": 0.3}]}, {"of": "Backwards from the path's end over the saddle.", "rates": [{"celsius": 400, "log10_per_second": {"r²SCAN+rVV10": -2.5, "HSE06-D3(BJ)": -2.8, "rev-vdW-DF2": -1.2, "RPBE": 1.2, "ωB97M-V on a cluster": -2.7}, "spread_in_decades": 1.6}, {"celsius": 600, "log10_per_second": {"r²SCAN+rVV10": 1.1, "HSE06-D3(BJ)": 0.9, "rev-vdW-DF2": 2.1, "RPBE": 3.9, "ωB97M-V on a cluster": 1.0}, "spread_in_decades": 1.2}, {"celsius": 800, "log10_per_second": {"r²SCAN+rVV10": 3.4, "HSE06-D3(BJ)": 3.2, "rev-vdW-DF2": 4.2, "RPBE": 5.7, "ωB97M-V on a cluster": 3.3}, "spread_in_decades": 1.0}, {"celsius": 1000, "log10_per_second": {"r²SCAN+rVV10": 5.0, "HSE06-D3(BJ)": 4.8, "rev-vdW-DF2": 5.6, "RPBE": 6.9, "ωB97M-V on a cluster": 4.9}, "spread_in_decades": 0.8}]}]}, "notes": ["HSE06-D3(BJ)'s exact exchange is on VASP's coarser grid (PRECFOCK = Fast). "], "states": {"about": "All of these are r²SCAN+rVV10's, unless a key names another method. An atom's number is its place in the cell, and a bonded neighbour is any atom within about 1.3 times the sum of the covalent radii, which at a saddle can be a mere contact. Energies count from the surface before the step, with any arriving gas far away. An imaginary wavenumber is from DFT's curvature along a direction that the optimiser's model gave, so its size is roughly a lower limit. Stiff vibrations are the harmonic ones above 1300 cm⁻¹, of the atoms around the reacting bonds alone. A slab's gap and edges are those of the whole thin slab at its k-points, surface states and underside included, so they aren't the material's own. Those points omit Γ, so they can overstate even the slab's gap, and serve only to compare states. Where a molecule has no bound empty level, its LUMO is a state of its box. The dipole is the whole cell's, and is positive where its positive end is on top. Bader's charges are left out where their basins were doubtful, and on a slab with covalent bonds between like atoms, where their signs can mislead. Hirshfeld's are on another scale, and are usually several times smaller. ", "in_order": [{"state": "the surface before the step", "is": "a minimum", "stiff_vibrations_per_cm": [2134, 2159], "bonded_neighbours_Å": {"Si2": "Si5 2.28, Si4 2.37, Si14 2.41", "Si5": "Si2 2.28, Si17 2.32, Si3 2.34"}, "hirshfeld_charges_e": {"Si2": -0.07, "Si5": 0.1}, "gap_eV": {"r²SCAN+rVV10": 0.98, "HSE06-D3(BJ)": 1.4}, "band_edges_from_the_vacuum_eV": {"r²SCAN+rVV10": {"highest_filled": -5.14, "lowest_empty": -4.16}, "HSE06-D3(BJ)": {"highest_filled": -5.37, "lowest_empty": -3.97}}, "dipole_e_Å": -0.07}, {"state": "the arriving gas", "is": "a molecule of Si₂Cl₆", "lengths_Å": {"Si84–Cl85": 2.03}, "bonded_neighbours_Å": {"Si84": "Cl85 2.03, Cl86 2.03, Cl87 2.03, Si83 2.33", "Cl85": "Si84 2.03"}, "hirshfeld_charges_e": {"Si84": 0.26, "Cl85": -0.09}, "homo_lumo_gap_eV": {"r²SCAN+rVV10": 6.09, "HSE06-D3(BJ)": 6.82}}, {"state": "the path's start", "is": "a minimum", "energy_eV": -0.43, "lengths_Å": {"Si84–Si2": 4.27, "Cl85–Si5": 3.15, "Si84–Cl85": 2.05}, "stiff_vibrations_per_cm": [2136, 2163], "bonded_neighbours_Å": {"Si2": "Si5 2.28, Si4 2.37, Si14 2.40", "Si5": "Si2 2.28, Si17 2.33, Si3 2.34", "Si84": "Cl86 2.03, Cl87 2.03, Cl85 2.05, Si83 2.33", "Cl85": "Si84 2.05"}, "hirshfeld_charges_e": {"Si2": -0.09, "Si5": 0.08, "Si84": 0.26, "Cl85": -0.01}, "gap_eV": {"r²SCAN+rVV10": 1.1, "HSE06-D3(BJ)": 1.51}, "dipole_e_Å": 0.09}, {"state": "the saddle", "is": "a saddle", "energy_eV": -0.14, "lengths_Å": {"Si84–Si2": 3.32, "Cl85–Si5": 2.4, "Si84–Cl85": 2.2}, "angles_deg": {"Cl85–Si84–Si2": 73, "Si84–Cl85–Si5": 105}, "stiff_vibrations_per_cm": [2137, 2175], "bonded_neighbours_Å": {"Si2": "Si5 2.30, Si4 2.37, Si14 2.38", "Si5": "Si2 2.30, Si17 2.34, Si3 2.34, Cl85 2.40", "Si84": "Cl86 2.03, Cl87 2.03, Cl85 2.20, Si83 2.34", "Cl85": "Si84 2.20, Si5 2.40"}, "hirshfeld_charges_e": {"Si2": -0.11, "Si5": 0.08, "Si84": 0.26, "Cl85": 0.06}, "gap_eV": {"r²SCAN+rVV10": 1.65, "HSE06-D3(BJ)": 2.06}, "dipole_e_Å": 0.04}, {"state": "the path's end", "is": "a minimum", "energy_eV": -2.26, "lengths_Å": {"Si84–Si2": 2.42, "Cl85–Si5": 2.08, "Si84–Cl85": 4.02}, "stiff_vibrations_per_cm": [2160, 2165], "bonded_neighbours_Å": {"Si2": "Si5 2.35, Si4 2.36, Si14 2.40, Si84 2.42", "Si5": "Cl85 2.08, Si3 2.34, Si17 2.35, Si2 2.35", "Si84": "Cl86 2.06, Cl87 2.07, Si83 2.37, Si2 2.42", "Cl85": "Si5 2.08"}, "hirshfeld_charges_e": {"Si2": 0.0, "Si5": 0.09, "Si84": 0.19, "Cl85": -0.06}, "gap_eV": {"r²SCAN+rVV10": 2.06, "HSE06-D3(BJ)": 2.5}, "dipole_e_Å": -0.39}]}, "structures": {"about": "Positions in Å of the reacting groups and the atoms that hold them, with the vacuum along +z. The slab is periodic in its plane, so two bonded atoms may be printed a cell apart. The minima and saddles are r²SCAN+rVV10's.", "the path's start": "Si2 3.75 1.15 15.18; Si3 7.65 1.33 14.81; Si4 1.96 2.67 14.85; Si5 5.56 2.34 14.47; Si14 3.88 0.05 13.04; Si17 5.74 4.11 12.97; Si83 6.16 3.88 20.67; Si84 5.31 2.83 18.77; Cl85 6.04 3.90 17.17; Cl86 5.96 0.91 18.68; Cl87 3.29 2.90 18.77; Cl88 5.55 2.91 22.34; Cl89 8.19 3.87 20.56; Cl90 5.49 5.80 20.70", "the saddle": "Si2 3.81 1.18 15.11; Si3 7.71 1.34 14.81; Si4 1.99 2.68 14.84; Si5 5.65 2.45 14.59; Si14 3.84 0.02 13.04; Si17 5.76 4.12 12.96; Si83 5.62 3.32 19.96; Si84 4.79 2.13 18.13; Cl85 5.58 3.60 16.70; Cl86 5.75 0.34 18.22; Cl87 2.78 2.09 18.44; Cl88 5.16 2.35 21.69; Cl89 7.65 3.48 19.81; Cl90 4.80 5.19 19.98", "the path's end": "Si2 3.82 1.37 15.02; Si3 7.69 1.34 14.85; Si4 1.89 2.73 14.89; Si5 5.77 2.68 14.82; Si14 3.84 -0.02 13.06; Si17 5.75 4.08 12.94; Si83 4.93 1.65 19.09; Si84 3.70 0.66 17.33; Cl85 5.83 3.95 16.47; Cl86 4.02 -1.34 17.73; Cl87 1.79 1.06 18.03; Cl88 4.47 0.54 20.73; Cl89 6.95 1.56 18.83; Cl90 4.34 3.56 19.49"}, "run_times": ["relaxations with the learned potential PET-MAD and D3(BJ) (82 atoms): 22 s on 8 vCPUs (AMD EPYC).", "search for the step's paths with the learned potential PET-MAD and D3(BJ) (90 atoms): 2,704 s on 16 vCPUs (AMD EPYC).", "search for the lowest product with the learned potential PET-MAD and D3(BJ) (90 atoms): 210 s on 16 vCPUs (AMD EPYC).", "single points of a molecule or a capped cluster in HSE06-D3(BJ), ωB97M-V, r²SCAN+rVV10, in a triple-zeta basis, in PySCF, 2 runs (8 to 18 atoms): 85 to 135 s each on 8 vCPUs (AMD EPYC).", "single points of a molecule or a capped cluster in HSE06-D3(BJ), ωB97M-V, r²SCAN+rVV10, in a triple-zeta basis, in PySCF, 3 runs (26 atoms): 377 to 587 s each on 16 vCPUs (AMD EPYC)."]}